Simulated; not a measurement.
{"formula": "Fr2TlRhF6", "space_group": "Fm-3m", "property": "band gap", "method": {"name": "HSE06, without phonons or spin–orbit coupling, but for the values that name the coupling", "program": "dft", "known_error": "In our tests on 13 compounds of Ru, Rh or Os without moments, to which it gave under 2.3 eV, HSE06's gap was always wider than the measured one, by 0.35 eV on average."}, "notes": ["If this gap lies between the filled and the empty d levels of Rh, excitations within that shell can absorb light far below it.", "HSE06's band edges were sought on its k-mesh, at points where the ground state's bands lie at or near their edges, and where its own levels pointed to a narrower gap. So a place that symmetry doesn't fix is usually taken from those bands, and is only rough.", "The change that spin–orbit coupling makes to the gap is from HSE06 made self-consistent with it.", "In our tests on five halides of Tl or Pb, HSE06's gap with the coupling was 0.4 to 1.0 eV narrower than the measured one.", "Coordinates of k are in the reciprocal axes of the conventional cell.", "The remaining notes are on the crystal's structure and ground state.", "Nearly all the compounds of Fr from which the hull is built are copies of like elements' compounds, so a missing competing phase is likelier than usual."], "structure": {"cell": {"a": 9.306}, "sites": [["Fr", "8c", 0.25, 0.25, 0.25], ["Tl", "4a", 0, 0, 0], ["Rh", "4b", 0.5, 0.5, 0.5], ["F", "24e", 0.2855, 0, 0]], "relaxed_in": "r²SCAN", "starting_structure": "a guess, made by putting other elements into another crystal's structure, with its cell estimated from like compounds, by learned potentials and a fit to DFT's volumes"}, "values": {"band_gap_eV": 4.32, "gap_type": "indirect, but nearly direct", "valence_top_at": "Γ", "conduction_bottom_at": "near k = (0.48, 0.48, 0.01)", "least_direct_gap_eV": 4.34, "least_direct_gap_at": "near k = (0.48, 0.48, 0.01)", "band_gap_with_spin_orbit_eV": 4.05, "least_direct_gap_with_spin_orbit_eV": 4.08}, "ground_state": {"method": "r²SCAN", "program": "dft", "energy_above_hull_meV_per_atom": 0, "band_gap_eV": 2.51, "band_gap_with_spin_orbit_eV": 2.28, "magnetic_order": "none"}, "run_times": {"this_property": ["HSE06 single point with band energies, 2 runs (10 atoms): 6 s (16 k-points, bands at 2 k-points) and 8 s (4×4×4 k-mesh, bands at 1 k-point) on 16 vCPUs (AMD EPYC).", "HSE06+SOC single point with band energies (10 atoms, 16 k-points, bands at 2 k-points): 2.3 min on 32 vCPUs (Intel Xeon).", "Together these used 77 vCPU-minutes."]}}